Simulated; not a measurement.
{"formula": "Li2CrZrS4", "space_group": "P2/m", "property": "band gap", "method": {"name": "HSE06, without phonons or spin–orbit coupling", "program": "dft", "known_error": "In our tests HSE06 left no gap in two magnets that are measured to have one of about 1 eV or more."}, "notes": ["The calculation keeps the crystal's symmetry, so it could miss a gap that needs orbitals or charges to order, or atoms to pair.", "The remaining notes are on the crystal's structure and ground state.", "Without a U, r²SCAN can turn an insulating sulfide or selenide with moments into a metal, as r²SCAN did GaV₄S₈ in our tests, though most such metals had no gap in HSE06 either.", "r²SCAN can give a metal moments that are too large, or that the real one lacks, and can choose the wrong order."], "structure": {"cell": {"a": 6.236, "b": 3.642, "c": 6.4, "beta": 108.32}, "sites": [["Li", "1a", 0, 0, 0], ["Li", "1e", 0.5, 0.5, 0], ["Cr", "1f", 0, 0.5, 0.5], ["Zr", "1g", 0.5, 0, 0.5], ["S", "2m", 0.2403, 0, 0.7364], ["S", "2n", 0.2409, 0.5, 0.2607]], "relaxed_in": "r²SCAN", "starting_structure": "a calculated one from the Alexandria database"}, "values": {"band_gap_eV": 0.0}, "ground_state": {"method": "r²SCAN", "program": "dft", "energy_above_hull_meV_per_atom": 39, "band_gap_eV": 0.0, "magnetic_order": "ferromagnetic"}, "notes_on_the_results": {"notes": ["Neither spin has a gap at the Fermi level in HSE06."]}, "run_times": {"this_property": ["HSE06 single point with band energies, 2 runs (8 atoms, 120 k-points, bands at 12 k-points, spin-polarised): 56 to 63 s each on 16 vCPUs (Intel Xeon).", "PBEsol+U single point, 2 runs (8 atoms, 16 k-points, spin-polarised): 5 to 8 s each on 4 vCPUs (Intel Xeon).", "PBEsol+U search for the lowest filling of the orbitals (8 atoms, 16 k-points, spin-polarised, light settings): 15 s on 4 vCPUs (Intel Xeon).", "Together these used 34 vCPU-minutes."]}}